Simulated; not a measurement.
{"formula": "SrCu2O2", "space_group": "I4_1/amd", "property": "point defect", "of": {"defect": "Mg on Cu's site"}, "method": {"name": "HSE06 supercell at one k-point, with the atoms held where r²SCAN left them after a search in PBEsol, and corrected for its size", "program": "VASP 6.6.1, with our DFT code for the band gap and the permittivities, and pydefect 0.10.1 for the correction", "known_error": "Twenty donors' levels were 0.13 eV from measured ones on average, but the eight deeper than 0.1 eV were 0.3 off and the worst 1.2."}, "notes": ["Charges from +1 to −1 were calculated, in a supercell of 50 atoms whose images lie 9.8 Å apart. There, at one mean-value k-point, away from Γ, VASP relaxed eight defect structures with PBEsol, and then, with r²SCAN, the best at each charge that the defect held. A relaxation stops, often at its first step in the second functional, once it is predicted to gain under 4 meV more in the first or 8 meV in the second, and that gain is counted. One that runs out of steps may have up to 50 meV left. The size correction (after Kumagai and Oba) uses a static permittivity of 8.8 to 15.9 by axis.", "This Mg has its usual valence at a charge of +1, so at −1 the last electrons may be trapped on the host's atoms beside it, or lie in its own 3s shell. Only the nearest neighbours are listed, so longer bonds may be left out.", "The remaining notes are on the crystal's structure and ground state.", "r²SCAN binds monovalent Cu in oxides too weakly against divalent Cu and the metal, by about 0.1 eV for each Cu atom in our test against measurement. So it makes Cu₂O unstable against CuO and Cu, though the real one is stable.", "r²SCAN puts Cu's and Ag's filled d levels too high, so such a compound's gap is typically 0.8 to 1.5 eV too narrow, and can close."], "caution": "Some of these results are doubtful; see the notes after them.", "values": {"host_band_gap_eV": 3.19, "stable_charges": null, "transition_levels": [{"charges": "+1/-1", "above_valence_band_eV": null, "below_conduction_band_eV": null}]}, "structure": {"origin_choice": 2, "cell": {"a": 5.459, "c": 9.795}, "sites": [["Sr", "4a", 0, 0.75, 0.125], ["Cu", "8d", 0, 0, 0.5], ["O", "8e", 0, 0.25, 0.1251]], "relaxed_in": "r²SCAN", "starting_structure": "a calculated one from the Materials Project"}, "ground_state": {"method": "r²SCAN", "program": "our DFT code", "energy_above_hull_meV_per_atom": 29, "magnetic_order": "none"}, "notes_on_the_results": {"notes": ["VASP then ran HSE06 on two of the defect's structures and on the perfect cell, with the atoms held. Those are the states that were stable in r²SCAN or might become so, and the hybrid hasn't tested any other charge. The valence-band top is the perfect cell's highest level, moved by r²SCAN's step from its k-point to the true top, and the gap of 3.2 eV is HSE06's by our DFT code.", "As the Fermi level rises through the gap, the defect's charge seems to go from +1 to −1. (+1/−1) isn't settled: at a charge of 0, the search for a trapped electron found only one that has at most a quarter of its orbital on any one atom, and whose depth this method can't give. Such a carrier can still be a small polaron that one atom shares with its neighbours. By r²SCAN or r²SCAN+rVV10, with the self-interaction taken out, most that we examined had over two thirds of their orbital on seven atoms. Whatever that state's energy, the charges +1 and −1 cross 2.63 eV above the valence-band top and 0.56 eV below the conduction-band bottom, so the donor level is at least that deep. The charge of −1 may not be stable at all, since the state at a charge of 0 may lie lower.", "Counting from the valence-band top, the study from r²SCAN's energies, in the same gap, has (+1/−1) unsettled at 2.59 eV.", "At a charge of +1, it has 3 O at 1.91 to 2.13 Å, where Cu had 2 O at 1.83 Å, and lies 0.9 Å off the site. At a charge of −1, it has 3 O at 1.86 to 1.93 Å, where Cu had 2 O at 1.83 Å, and lies 0.3 Å off the site, and one O atom has moved 1.4 Å towards the defect's site.", "HSE06 often makes so wide a gap too narrow, by a few tenths of an eV or, in the widest, by over 2 eV, so levels may lie further from one edge or both than is given, and one just inside the true gap may be missed."]}, "run_times": {"this_property": ["Our DFT code, r²SCAN single point (10 atoms, 75 k-points): 5 s on 4 vCPUs (Intel Xeon Platinum 8488C).", "Our DFT code, HSE06 single point (10 atoms, 75 k-points): 12 s on 16 vCPUs (AMD EPYC).", "Our DFT code, r²SCAN single point with band energies (10 atoms, 147 k-points, bands at 4 k-points): 7 s on 4 vCPUs (AMD EPYC).", "Our DFT code, r²SCAN DFPT Γ-point phonons, permittivity and Born charges with their ground state (10 atoms, 5×5×5 k-mesh, further k-points of its own for the field's response): 24 s on 16 vCPUs (AMD EPYC).", "pydefect, finite-size charge corrections, 12 runs: 2 to 3 s each on 4 vCPUs, summing to 28 s.", "Its runs, timed or not, include those on the perfect crystal, and the semilocal search for the defect's structures."]}}